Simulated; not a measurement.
{"formula": "Pb2Np3S8", "space_group": "C2/m", "property": "Mössbauer parameters", "of": {"nucleus": "237Np"}, "method": {"name": "r²SCAN+rVV10", "program": "dft", "known_error": "In our tests its isomer shifts missed 6 measured ones by 6 mm/s on average, of a range of 92."}, "notes": ["The parameters are for atoms at rest. They are calculated with harder PAW data than usual. Velocities are for the γ ray of 59.54 keV. The coupling is eQVzz, for the ground level's tabulated quadrupole moment Q of +3886 mb (Stone, IAEA, INDC(NDS)-0833, 2021). A site's number counts its element's sites in the structure's order.", "The isomer shift is against NpAl₂, from the density at the nucleus by a straight line that is fitted to the measured shifts of 6 sites. So few sites, of which only one is in a metal, make the known error itself unsure. The one of Np(VI) was missed by 16 mm/s when it was left out of the fit. We haven't compared this nucleus's calculated couplings with measured ones.", "Spin–orbit coupling is left out, which can move the gradients at and beside Pb and Np. In our tests it moved some heavy elements' by next to nothing, and Bi's in Bi₂Se₃ by over half.", "The gradients are those of the magnetic state, whose order, uneven filling of the orbitals or slight distortion can give a site a gradient or an asymmetry that the structure's symmetry forbids.", "The remaining notes are on the crystal's structure and ground state.", "A partly filled 5f shell has several states in r²SCAN, and a calculation can end in one that is up to 0.1 eV per atom above the lowest, with another gap and another ranking of the magnetic orders.", "The ground state's moments on neptunium are the spins alone, without the orbital moments that spin–orbit coupling brings. The real moments on neptunium, and their order, may be quite different, or they may vanish.", "r²SCAN puts the filled 5f levels of neptunium too high and the empty ones too low, so the real gap may be much wider than r²SCAN's.", "r²SCAN+rVV10 can choose the wrong magnetic order, or give one to a crystal that really has none."], "values": {"sites": {"Np1": {"isomer_shift_mm_per_s": -4, "quadrupole_coupling_mm_per_s": null}, "Np2": {"isomer_shift_mm_per_s": -4, "quadrupole_coupling_mm_per_s": null}}, "mean_isomer_shift_mm_per_s": -4}, "structure": {"cell": {"a": 14.085, "b": 8.028, "c": 6.882, "beta": 109.22}, "sites": [["Pb", "4i", 0.2691, 0, 0.841], ["Np", "2a", 0, 0, 0], ["Np", "4h", 0, 0.2582, 0.5], ["S", "4i", 0.1071, 0, 0.4088], ["S", "4i", 0.3846, 0, 0.5536], ["S", "8j", 0.1139, 0.2294, 0.9004]], "relaxed_in": "r²SCAN+rVV10", "starting_structure": "a calculated one from the Alexandria database"}, "ground_state": {"method": "r²SCAN+rVV10", "program": "dft", "energy_above_hull_meV_per_atom": 95, "magnetic_order": "antiferromagnetic"}, "notes_on_the_results": {"notes": ["At Np1 the calculation gives a quadrupole coupling eQVzz of −25.86 mm/s, from Vzz = −13.2 at 48° to its shortest bond (to S) and η = 0.75, with Vzz in 10²¹ V/m².", "At Np2 the calculation gives a quadrupole coupling eQVzz of −24.37 mm/s, from Vzz = −12.5 along b and η = 0.68, with Vzz in 10²¹ V/m².", "No quadrupole coupling is given as a value, since the f shell may be partly filled, and this calculation can't be relied on for which of its orbitals are filled.", "No hyperfine field is given, since at Np it usually comes mostly from the 5f electrons' orbital moment, which needs spin–orbit coupling."]}, "run_times": {"this_property": ["r²SCAN+rVV10 single point with electric field gradients (26 atoms, 72 k-points, spin-polarised, 800 eV cutoff): 18 min on 32 vCPUs (Intel Xeon)."]}}